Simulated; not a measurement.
{"formula": "Si(CN2)2", "space_group": "Pn-3m", "property": "relaxed structure and formation energy", "method": {"name": "r²SCAN", "program": "dft", "known_error": "On compounds other than oxides and halides in our tests, it missed measured formation enthalpies by 0.06 eV per atom and volumes by 1.6% on average."}, "notes": ["A learned potential took the relaxation's first steps, and DFT finished it. No distortion of lower symmetry was looked for, except any that an order of spins or orbitals brings, so the crystal may be unstable against one.", "The hull is built from a list of measured and predicted phases of these elements, in the same method. Most of those were relaxed by a learned potential and then loosely by DFT, which in a few left the potential's cell as it was.", "The formation energy is relative to diamond Si, graphite and N₂ molecules.", "Our list of phases has no other structure of this formula, so none was compared.", "The gap in r²SCAN is typically 20 to 30% too narrow, by our tests."], "caution": "Some of these results are doubtful; see the notes after them.", "structure": {"origin_choice": 2, "cell": {"a": 6.641}, "sites": [["Si", "2a", 0.25, 0.25, 0.25], ["C", "4b", 0, 0, 0], ["N", "8e", 0.1043, 0.1043, 0.1043]], "relaxed_in": "r²SCAN", "before_relaxation": {"source": "a calculated one from the Materials Project", "space_group": "Pn-3m", "origin_choice": 2, "cell": {"a": 6.684}, "sites": [["Si", "2a", 0.25, 0.25, 0.25], ["C", "4b", 0, 0, 0], ["N", "8e", 0.1045, 0.1045, 0.1045]]}}, "values": {"formation_energy_eV_per_atom": -0.212, "energy_above_hull_meV_per_atom": 222, "cohesive_energy_eV_per_atom": 5.79, "band_gap_eV": 4.82, "gap_is_direct": false, "least_direct_gap_eV": 4.83, "density_g_per_cm3": 1.23, "volume_Å3_per_atom": 20.92, "magnetic_order": "none", "dimensions_of_bonding": 3, "is_polar": false, "nearest_neighbours_Å": {"C–N": 1.2, "Si–N": 1.68}, "neighbours": {"Si": "4 N at 1.68 Å [SiN₄ tetrahedron]", "C": "2 N at 1.20 Å (180° apart)", "N": "1 C at 1.20 Å and 1 Si at 1.68 Å (C–N–Si 180°)"}, "lowest_mixture_of_other_formulas": [{"formula": "N2", "space_group": "Pa-3", "share_of_atoms": 0.381, "formation_energy_eV_per_atom": -0.016, "structure_is_from": "the Materials Project"}, {"formula": "Si3N4", "space_group": "P6_3/m", "share_of_atoms": 0.333, "formation_energy_eV_per_atom": -1.283, "structure_is_from": "the Materials Project"}, {"formula": "C", "share_of_atoms": 0.286}], "energy_above_that_mixture_meV_per_atom": 222}, "notes_on_the_results": {"notes": ["In a separate calculation of its elastic constants at 0 K, a strain lowered the structure's energy, so it came out mechanically unstable. These values are for it undistorted.", "The relaxed crystal is itself among the listed phases, one from the Materials Project, and the Materials Project or the COD lists a sample in its space group.", "No moments survive from a start with parallel spins.", "The band gap is indirect, from Γ to a point near k = (0.27, 0.27, 0.27). The least direct gap lies at a point near k = (0.27, 0.27, 0.27). Here k is in the reciprocal axes of the conventional cell."]}, "run_times": {"relaxation_and_ground_state": ["r²SCAN single point, 2 runs (14 atoms): 3 s (128 k-points) and 15 s (32 k-points, spin-polarised) on 4 vCPUs.", "r²SCAN relaxation (14 atoms, 32 k-points, 4 steps): 21 s on 4 vCPUs (AMD EPYC).", "r²SCAN single point with band energies, 2 runs (14 atoms, 32 k-points): 4 s (bands at 19 k-points) and 5 s (bands at 20 k-points) on 4 vCPUs (AMD EPYC).", "Together these used 3.2 vCPU-minutes."]}}